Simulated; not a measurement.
{"formula": "TlNp2F8", "space_group": "C2/m", "property": "Bader charges", "method": {"name": "r²SCAN+U (U = 1 eV on Np), with Bader's analysis of the density", "program": "our DFT code", "known_error": "In our tests on over 100 crystals, our DFT code's and VASP's mean charges of an element differed by 0.01 e in the median, and by about 0.3 e at most, in perchlorates, where our DFT code's match a calculation with all the electrons."}, "notes": ["A Bader charge is not an oxidation state: in a salt it's usually smaller, and in an alloy it also counts how the atoms share the space.", "Our own script averages the atoms' charges, and gives any maximum of the density on a bond between two like atoms of a non-metal or metalloid to those atoms.", "Electrons between the atoms, as in an electride, count as an atom's unless the density has a maximum there.", "The values leave out spin–orbit coupling.", "The remaining notes are on the crystal's structure and ground state.", "The ground state's moments on neptunium are the spins alone, without the orbital moments that spin–orbit coupling brings. The real moments on neptunium, and their order, may be quite different, or they may vanish.", "r²SCAN+U can choose the wrong magnetic order, or give one to a crystal that really has none."], "caution": "The crystal's structure or ground state is in some doubt; see the notes after the results.", "values": {"mean_charges_e": {"Tl": 0.92, "Np": 2.65, "F": -0.78}, "mean_basin_volumes_Å3": {"Tl": 27.6, "Np": 16.6, "F": 14.3}}, "structure": {"cell": {"a": 7.199, "b": 11.028, "c": 4.465, "beta": 99.32}, "sites": [["Tl", "2a", 0, 0, 0], ["Np", "4h", 0, 0.3235, 0.5], ["F", "4g", 0, 0.2643, 0], ["F", "4i", 0.4, 0, 0.2345], ["F", "8j", 0.1912, 0.1465, 0.5722]], "relaxed_in": "r²SCAN+U (U = 1 eV on Np)", "starting_structure": "a calculated one from the Alexandria database"}, "ground_state": {"method": "r²SCAN+U", "program": "our DFT code", "energy_above_hull_meV_per_atom": 30, "magnetic_order": "antiferromagnetic", "kind_of_order_is_decided_in_this_method": false}, "notes_on_the_results": {"notes": ["The remaining notes are on the crystal's structure and ground state.", "The magnetic order is undecided, since the lowest states are too close to rank with confidence.", "An order of the f orbitals strains the crystal by up to 0.9% and shifts atoms by up to 0.07 Å, which is averaged out in the structure that is given.", "The ground state's Fermi level lies less than 0.1 eV above a gap of about 1.0 eV, with 2 electrons between them for every 22 atoms, and about 0.1 eV below a gap of about 1.6 eV, with 2 holes between them for every 22 atoms.", "The crystal comes out as a metal with its U, which suits insulators: a U favours moments, and an order of charges or orbitals that would open a gap can be missed."]}, "run_times": {"this_property": ["Our DFT code, r²SCAN+U single point with Bader charges (22 atoms, 312 k-points, spin-polarised): 2.2 min on 16 vCPUs (AMD EPYC)."]}}